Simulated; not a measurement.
{"formula": "Mg5Pd4Pt", "space_group": "P4/mmm", "property": "optical response and colour of a metal", "method": {"name": "r²SCAN", "program": "dft", "known_error": "In our tests on 21 metals, its reflectance near 633 nm missed the measured one by 4 percentage points in the median, but by 19 to 28 in copper, TiN and AuAl₂, and in an earlier test by 38 in VN."}, "notes": ["The spectrum is that of independent particles, without local fields or spin–orbit coupling. The free electrons' damping isn't calculated, but taken as 0.1 eV. The transitions between bands are smeared by 0.1 eV, and their lifetimes, which would smooth peaks and dips, are left out.", "A reflectance is a flat surface's at normal incidence, and the colour is that of its mirror reflection in daylight. They and ε are means over polarisations. The film is free-standing and has that mean ε, and the sunlight is AM1.5G. The sphere is far smaller than the wavelength, and a value for a range is a mean over photon energy.", "The lowest plasmon is taken as the first energy at which ε₁ rises through zero with an ε₂ under 2, or under 5 if that zero is sharp. The strongest peak of energy loss can lie far higher. Over 8 eV ε₁ often grazes zero, so the plasmon can be many eV wide, and another zero could have counted. Its energy hasn't been tested against measurement."], "values": {"unscreened_plasma_energy_of_free_electrons_eV": 6.81, "least_unscreened_plasma_energy_over_polarisations_eV": 5.28, "polarisation_of_plasmon_and_onset": "across c", "lowest_plasmon_eV": 14.96, "interband_onset_eV": null, "reflectance_percent": {"450 nm": 55, "550 nm": 63, "633 nm": 69, "650 nm": 70}, "permittivity_at_633_nm": {"ε1": -9.6, "ε2": 9.9}, "interband_ε2": {"0.5 eV": 39, "0.75 eV": 19, "1 eV": 13, "1.25 eV": 9.8, "1.5 eV": 9.1, "2 eV": 9.3, "3 eV": 7.2, "5 eV": 4.2}, "plasmonic_quality_−ε1/ε2_at_633_nm": 0.97, "colour_CIELAB": {"L*": 84, "a*": 0, "b*": 8, "C*": 8}, "sunlight_absorbed_by_an_opaque_piece_percent": 25, "daylight_through_a_10_nm_film_percent": 38, "width_of_hyperbolic_range_eV": 0.0, "absorption_of_a_small_sphere_in_water_um2_per_um3": {"400 to 700 nm": 28, "700 to 1350 nm": 3.4}, "mean_interband_ε2_from_800_to_2500_nm": 16}, "structure": {"cell": {"a": 3.207, "c": 15.212}, "sites": [["Mg", "1a", 0, 0, 0], ["Mg", "2g", 0, 0, 0.2004], ["Mg", "2g", 0, 0, 0.4015], ["Pd", "2h", 0.5, 0.5, 0.1002], ["Pd", "2h", 0.5, 0.5, 0.3003], ["Pt", "1d", 0.5, 0.5, 0.5]], "relaxed_in": "r²SCAN", "starting_structure": "a calculated one from the Alexandria database"}, "ground_state": {"method": "r²SCAN", "program": "dft", "energy_above_hull_meV_per_atom": 8, "magnetic_order": "none"}, "notes_on_the_results": {"notes": ["The free electrons' plasma energy is 6.81 eV (7.5 across c and 5.3 along c). The plasmon is given for light polarised across c, where the crystal conducts best. That polarisation's ε₁ first rises through zero at 6.86 eV, but with an ε₂ of 2.2 that is too damped to count as a plasmon. With such a loss a zero counts only if its width is under a fifth of its energy, and this one's width is 4.45 eV. The lowest zero that is sharp, or has little loss, is the plasmon at 14.96 eV.", "For light polarised across c, the ε₂ of the transitions between bands is already over 1 at 0.3 eV, the lowest energy that is looked at, so no onset is given. A clear window, in which it stays under 1 just above the plasmon, is looked for only where the plasmon lies under 5 eV.", "At 633 nm, depending on the polarisation, it reflects 72% across c and 62% along c, a contrast of 10 points.", "The absorption of a small sphere of it in water has no strong, clear peak between 0.5 and 5 eV, but rises to 110 μm² per μm³ by 5 eV. The sphere's plasmon needs ε₁ near −3.5 and a small ε₂.", "From 6.86 eV to 6.95 eV, ε₁ is negative for one polarisation and positive for another. But to count as hyperbolic it has to be larger in size than ε₂ in both, and no such range is 0.05 eV wide. Within that stretch it comes nearest at 6.91 eV, where ε is 0.05 + 2.2i across c and −0.05 + 2.3i along c."]}, "run_times": {"this_property": ["r²SCAN single point with independent-particle optics (10 atoms, 392 k-points, 148 bands, k·p interpolation between the k-points): 2.7 min on 4 vCPUs (AMD EPYC)."]}}